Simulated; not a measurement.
{"formula": "Y3Au4Al7", "space_group": "C2/m", "property": "electric field gradients and quadrupole couplings", "method": {"name": "r²SCAN", "program": "dft", "known_error": "These runs use's own PAW data, which differ from the ground state's."}, "notes": ["The gradients are for atoms at rest. Vzz is the tensor's principal value of largest size. A coupling is the size of eQVzz/h, for the isotope's tabulated quadrupole moment Q (Stone, IAEA, INDC(NDS)-0833, 2021). A site's number counts its element's sites in the structure's order.", "Spin–orbit coupling is left out, which can move the gradients at and beside Au. In our tests it moved some heavy elements' by next to nothing, and Bi's in Bi₂Se₃ by over half."], "caution": "Some of these results are doubtful; see the notes after them.", "structure": {"cell": {"a": 15.971, "b": 4.275, "c": 9.713, "beta": 126.58}, "sites": [["Y", "2a", 0, 0, 0], ["Y", "4i", 0.3113, 0, 0.3126], ["Au", "4i", 0.1257, 0, 0.8484], ["Au", "4i", 0.3448, 0, 0.7253], ["Al", "2c", 0, 0, 0.5], ["Al", "4i", 0.153, 0, 0.4243], ["Al", "4i", 0.3242, 0, 0.9689], ["Al", "4i", 0.4972, 0, 0.7051]], "relaxed_in": "r²SCAN", "starting_structure": "a calculated one from the Alexandria database"}, "values": {"sites": {"Y1": {"Vzz_1e21_V_per_m2": 1.98, "asymmetry": 0.94}, "Y2": {"Vzz_1e21_V_per_m2": 4.13, "asymmetry": 0.58}, "Au1": {"Vzz_1e21_V_per_m2": 19.1, "asymmetry": 0.39, "Vzz_axis": "at 67° to its shortest bond (to Al)", "isotope": "197Au", "quadrupole_coupling_size_MHz": 252, "highest_NQR_line_MHz": 129}, "Au2": {"Vzz_1e21_V_per_m2": 7.31, "asymmetry": 0.75, "Vzz_axis": "at 85° to its shortest bond (to Al)", "isotope": "197Au", "quadrupole_coupling_size_MHz": 96.7, "highest_NQR_line_MHz": 52.7}, "Al1": {"Vzz_1e21_V_per_m2": -1.42, "asymmetry": 0.01, "isotope": "27Al", "quadrupole_coupling_size_MHz": 5.03, "highest_NQR_line_MHz": 1.51}, "Al2": {"Vzz_1e21_V_per_m2": 2.64, "asymmetry": 0.5, "isotope": "27Al", "quadrupole_coupling_size_MHz": 9.38, "highest_NQR_line_MHz": 2.69}, "Al3": {"Vzz_1e21_V_per_m2": 0.93, "asymmetry": 0.39, "isotope": "27Al", "quadrupole_coupling_size_MHz": 3.28, "highest_NQR_line_MHz": 0.957}, "Al4": {"Vzz_1e21_V_per_m2": -1.35, "asymmetry": 0.49, "isotope": "27Al", "quadrupole_coupling_size_MHz": 4.79, "highest_NQR_line_MHz": 1.38}}}, "ground_state": {"method": "r²SCAN", "program": "dft", "energy_above_hull_meV_per_atom": 0, "magnetic_order": "none"}, "notes_on_the_results": {"notes": ["By Löwdin's projections in the DFT code, Au1's d orbitals hold 9.53 electrons, and dxy + dx²−y² − (dxz + dyz)/2 − dz² is −0.01, with z along the axis of Vzz; Au2's d orbitals hold 9.52 electrons, and dxy + dx²−y² − (dxz + dyz)/2 − dz² is −0.02, with z along the axis of Vzz. These counts move charge from anions to cations, so they compare only between sites with like neighbours, and to about 0.03 electron. A positive imbalance makes Vzz more positive, but uneven p orbitals, which aren't counted, often outweigh it.", "The gradient at Au1 and Au2 is less sure than the known error says. Those of linear gold(I) were 11 to 38% too small, and those of square-planar gold(III) up to 1.9 mm/s off, most of all where the measured one is near zero.", "At Y1, Y2, Al1, Al2, Al3 and Al4, a coarser mesh of k-points may change the gradient by up to a quarter, or by 0.04 × 10²¹ V/m² where it is small.", "Where the asymmetry is near 1, Vzz's sign and axis say little."]}, "run_times": {"this_property": ["r²SCAN single point with electric field gradients (14 atoms, 675 k-points): 3.8 min on 4 vCPUs (Intel Xeon).", "r²SCAN single point with electric field gradients on a coarser k-mesh as a check (14 atoms, 375 k-points): 38 s on 4 vCPUs (Intel Xeon).", "r²SCAN single point (14 atoms, 375 k-points): 16 s on 16 vCPUs (AMD EPYC).", "Together these used 22 vCPU-minutes."]}}